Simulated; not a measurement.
{"formula": "Cs2KTiBr6", "space_group": "Immm", "property": "relaxed structure and formation energy", "method": {"name": "r²SCAN+U+rVV10 (U = 1.4 eV on Ti)", "program": "dft", "known_error": "On oxides and halides with a U in our tests, it missed measured formation enthalpies by 0.03 eV per atom and volumes by 2% on average. Its competing phases and elements may have used any of our builds. Put on one zero, their energies agreed within 0.13 meV per atom in nine of ten, but about one magnetic run in fifty ended in another state."}, "notes": ["A learned potential took the relaxation's first steps, and DFT finished it. No distortion of lower symmetry was looked for, except any that an order of spins or orbitals brings, so the crystal may be unstable against one.", "The hull is built from a list of measured and predicted phases of these elements, in the same method. Most of those were relaxed by a learned potential and then loosely by DFT, which in a few left the potential's cell as it was.", "The energies of the metals with a U, and of O₂, F₂ and Cl₂, each have a shift that is fitted to measured formation enthalpies.", "A label such as Br1 counts that element's sites, in the structure's order.", "The formation energy is relative to bcc Cs, bcc K, Ti's fitted energy and solid Br₂.", "Our list of phases has no other structure of this formula, so none was compared.", "In our tests on five chlorides and bromides, the gap in r²SCAN with a U was up to 1.5 eV too narrow.", "r²SCAN+U+rVV10 can choose the wrong magnetic order, or give one to a crystal that really has none.", "A U can give moments to a compound with one d electron that really has none, as it does the metal SrVO₃, and VO₂, whose ions really pair.", "With a U, an order of the d orbitals can distort a crystal far more than it really does."], "caution": "Some of these results are doubtful; see the notes after them.", "values": {"formation_energy_eV_per_atom": -1.83, "energy_above_hull_meV_per_atom": 17, "band_gap_eV": 1.6, "gap_is_direct": true, "least_direct_gap_eV": 1.6, "density_g_per_cm3": 3.86, "volume_Å3_per_atom": 35.84, "magnetic_order": "ferromagnetic", "kind_of_order_is_decided_in_this_method": false, "net_moment_μB_per_formula_unit": 1.0, "dimensions_of_bonding": 3, "is_polar": false, "nearest_neighbours_Å": {"Ti–Br": 2.58, "K–Br": 3.05, "Cs–Br": 3.97}, "neighbours": {"Cs": "12 Br (2 at 3.97 and 10 at 4.00 Å) [CsBr₁₂ cuboctahedron]", "K": "6 Br (4 at 3.05 and 2 at 3.06 Å) [KBr₆ octahedron]", "Ti": "6 Br (4 at 2.58 and 2 at 2.60 Å) [TiBr₆ octahedron]", "Br1": "1 Ti at 2.60 Å, 1 K at 3.06 Å and 4 Cs (2 at 3.97 and 2 at 4.00 Å)", "Br2": "1 Ti at 2.58 Å, 1 K at 3.05 Å and 4 Cs at 4.00 Å"}, "lowest_mixture_of_other_formulas": [{"formula": "Cs3Ti2Br9", "space_group": "Cmc2_1", "share_of_atoms": 0.7, "formation_energy_eV_per_atom": -1.778, "structure_is_by_analogy": true}, {"formula": "KBr", "space_group": "Fm-3m", "share_of_atoms": 0.2, "formation_energy_eV_per_atom": -1.979, "structure_is_from": "the Materials Project"}, {"formula": "CsBr", "space_group": "Pm-3m", "share_of_atoms": 0.1, "formation_energy_eV_per_atom": -2.06, "structure_is_from": "the Materials Project"}], "energy_above_that_mixture_meV_per_atom": 17}, "structure": {"cell": {"a": 7.929, "b": 7.991, "c": 11.313}, "sites": [["Cs", "4i", 0, 0, 0.2505], ["K", "2b", 0, 0.5, 0.5], ["Ti", "2d", 0.5, 0, 0.5], ["Br", "4j", 0.5, 0, 0.2701], ["Br", "8n", 0.2285, 0.2707, 0]], "relaxed_in": "r²SCAN+U+rVV10 (U = 1.4 eV on Ti)", "before_relaxation": {"source": "a calculated one from the Alexandria database", "space_group": "Fm-3m", "cell": {"a": 11.534}, "sites": [["Cs", "8c", 0.25, 0.25, 0.25], ["K", "4a", 0, 0, 0], ["Ti", "4b", 0.5, 0.5, 0.5], ["Br", "24e", 0.2747, 0, 0]]}}, "notes_on_the_results": {"notes": ["The crystal's structure is within 0.1 Å of space group Fm-3m.", "The crystal's relaxation began in space group Fm-3m with 10 atoms in the primitive cell, and didn't keep that symmetry.", "The magnetic order is undecided, since the lowest states are too close to rank with confidence. The spins lie 7.9 Å or more apart and hardly couple, so they would be paramagnetic at all but the lowest temperatures.", "The gap depends on the order: in r²SCAN+U+rVV10 and on the same k-points, another state, with opposed spins and no net moment, has a gap that is 0.16 eV wider.", "Occupations of the d shells' natural orbitals, out of 1 for each spin, with U = 1.4 eV on Ti: Ti, majority 0.99, 0.29, 0.25, 0.10 × 2 and minority 0.24, 0.23, 0.09 × 2, 0.06.", "The electrons with a U may settle in several states, and this is the lowest that a search found in this cell. The orbitals with a U have less symmetry than the starting structure, and the atoms were free to follow.", "The band gap is direct, at the zone-boundary point k = (0, 0, 1). Both edges of the gap belong to the majority spin. Here k is in the reciprocal axes of the conventional cell."]}, "run_times": {"relaxation_and_ground_state": ["The learned potential PET-MAD, first guess at the structure, which DFT may not use (10 atoms): 14 s on 4 vCPUs (AMD EPYC).", "r²SCAN+U+rVV10 single point (10 atoms, 3×3×3 k-mesh, spin-polarised): 51 s on 4 vCPUs (Intel Xeon).", "r²SCAN+U+rVV10 search for the lowest filling of the orbitals, 3 runs (10 atoms, 2×2×2 k-mesh, spin-polarised, light settings): 16 s to 8.4 min each on 4 vCPUs (Intel Xeon), summing to 13 min.", "r²SCAN+U+rVV10 single point, 12 runs: from 10 s (10 atoms, 3×3×3 k-mesh, light settings) to 36 s (20 atoms, 16 k-points, spin-polarised, light settings) on 4 vCPUs (Intel Xeon), summing to 4.0 min.", "r²SCAN+U+rVV10 single point, 2 runs (20 atoms, 16 k-points, spin-polarised, light settings): 12 to 13 s each on 16 vCPUs (Intel Xeon).", "r²SCAN+U+rVV10 relaxation (10 atoms, 3×3×3 k-mesh, spin-polarised, 6 steps): 32 s on 4 vCPUs (Intel Xeon).", "r²SCAN+U+rVV10 relaxation, 5 runs (spin-polarised): from 13 s (10 atoms, 128 k-points, 2 steps) to 2.0 min (10 atoms, 3×3×3 k-mesh, 10 steps) on 16 vCPUs, summing to 3.7 min.", "r²SCAN+U+rVV10 single point with band energies, 2 runs (10 atoms, 128 k-points, spin-polarised): 10 s (bands at 4 k-points) and 20 s (bands at 45 k-points) on 16 vCPUs (Intel Xeon).", "Together these used 2.5 vCPU-hours."]}}